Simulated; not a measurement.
{"material": "amorphous Mg₀.₅Nd₀.₅O₀.₉₁N₀.₂₃ on GaSb", "family": "amorphous insulators on silicon, germanium and other cubic channels", "design": {"channel": "GaSb", "host": "Mg", "guest": "Nd", "share": 0.5, "nitrogen": 0.2}, "what": "one cell of amorphous Mg₀.₅Nd₀.₅O₀.₉₁N₀.₂₃", "formula": "Mg26Nd26N12O47", "method": "Quenched from the melt with the learned potential PET-MAD, which also gave the vibrations, and relaxed with its cell in r²SCAN (our DFT code). The gap with vibrations is from one snapshot, so its difference from the gap at rest is noisy. A gap is at Γ. It passes over one filled level for every 20 anions, and up to as many empty ones that are spread over fewer than ten atoms. The optical permittivity is from r²SCAN in VASP.", "check_against_measurements": {"summary": "This method failed its check, against internal photoemission from one group on 12 channels and photoemission from seven groups on silicon. Between channels, a change in the insulator's conduction edge over the channel's valence edge was 0.68 eV off (root mean square), where 0.5 was allowed and predicting no change gives 0.70. A change of insulator was 0.69 eV off for electrons, against 0.64, and 0.87 for holes, against 0.92. Without silica, both were about twice as far off as predicting no change. Against internal photoemission, the conduction edges of insulators other than silica lay 0.5 eV too low on silicon, on average, and 0.5 eV too high on germanium. Barriers for holes were 0.7 eV too high on average, and Al₂O₃'s and HfO₂'s on silicon 0.9 to 2.3 eV too high. Nine of the alloy channels weren't compared, SiGe among them. The channel's gap, which the barrier for electrons subtracts, is unchecked, as are the density, the permittivity and the bonds.", "properties": {}}, "known_limit": "Where our DFT code holds a lanthanide's 4f shell in the core, it uses pslibrary's PAW files with an added f projector. That projector was set by agreement with VASP, so a repeat in VASP isn't wholly independent.", "caveats": ["The learned potential treated Nd as La. DFT has Nd with its 4f shell in the core, so the edges leave out any 4f levels.", "By our own rule, a cell is partly crystallised if its cations' strongest Bragg peak is over half a perfect crystal's. Glassy ones have 0.15 to 0.4 of it, and some lie between.", "The hybrid's gaps of these glasses can miss those of real films by about 2 eV either way. Silica's is 9.9 eV against a measured 8.9 (Afanas'ev and Stesmans, 2000)."], "quench_ps": 13.8, "partly_crystallised": false, "density_g_cm3": 5.217, "optical_permittivity_zz": 4.292, "gap_ev": {"r2scan": 2.374, "hse06": 3.045, "dielectric_dependent_pbe0": 3.633, "dielectric_dependent_pbe0_with_vibrations": 3.628}, "cations": {"Mg": {"anions_around": 4.0, "median_bond_angstrom": 2.004}, "Nd": {"anions_around": 5.846, "median_bond_angstrom": 2.421}}, "largest_force_left_ev_angstrom": 0.045, "structure_from_learned_potential": {"lattice_angstrom": [[12.038, 0.0, 0.0], [0.0, 12.038, 0.0], [0.0, 0.0, 12.038]], "sites_fractional": [["O", 0.2441, 0.6551, 0.4932], ["Mg", 0.8128, 0.2572, 0.3356], ["O", 0.9407, 0.0741, 0.63], ["N", 0.5641, 0.2628, 0.9205], ["Mg", 0.975, 0.3403, 0.9878], ["O", 0.4646, 0.4827, 0.4827], ["Mg", 0.1412, 0.247, 0.7945], ["O", 0.6984, 0.4602, 0.5039], ["O", 0.2229, 0.2646, 0.9377], ["Mg", 0.2756, 0.2776, 0.343], ["O", 0.3569, 0.3477, 0.773], ["Nd", 0.5116, 0.0478, 0.57], ["O", 0.7234, 0.22, 0.1987], ["Nd", 0.7942, 0.569, 0.8958], ["O", 0.9833, 0.1812, 0.0207], ["O", 0.3076, 0.8576, 0.3907], ["O", 0.818, 0.3831, 0.9945], ["Nd", 0.5206, 0.2714, 0.1289], ["Mg", 0.8377, 0.1499, 0.0918], ["O", 0.8793, 0.4006, 0.2916], ["Nd", 0.1155, 0.8017, 0.354], ["Mg", 0.3849, 0.2603, 0.9273], ["Mg", 0.7749, 0.4804, 0.6455], ["Nd", 0.7131, 0.8262, 0.7454], ["Nd", 0.7083, 0.0045, 0.2826], ["Nd", 0.4258, 0.7659, 0.8025], ["N", 0.0439, 0.9527, 0.4401], ["O", 0.1787, 0.2646, 0.6331], ["Mg", 0.9552, 0.7957, 0.8853], ["Mg", 0.472, 0.5453, 0.3342], ["O", 0.4758, 0.234, 0.579], ["O", 0.1515, 0.5647, 0.7023], ["Nd", 0.1783, 0.0947, 0.0071], ["N", 0.0731, 0.6833, 0.9304], ["O", 0.7216, 0.8638, 0.417], ["Nd", 0.5587, 0.3212, 0.4323], ["O", 0.0658, 0.5252, 0.3529], ["Nd", 0.8895, 0.5618, 0.4309], ["O", 0.552, 0.4477, 0.229], ["Mg", 0.7291, 0.3091, 0.8838], ["O", 0.0493, 0.3748, 0.8457], ["Mg", 0.7927, 0.911, 0.0217], ["Mg", 0.2256, 0.5463, 0.3708], ["N", 0.9273, 0.4245, 0.5943], ["O", 0.3897, 0.1317, 0.059], ["Nd", 0.6257, 0.0888, 0.8508], ["N", 0.1585, 0.9709, 0.1814], ["Nd", 0.2146, 0.7978, 0.0483], ["Mg", 0.6474, 0.7509, 0.0067], ["O", 0.2355, 0.7977, 0.6889], ["O", 0.8544, 0.5995, 0.0763], ["O", 0.0062, 0.7585, 0.1815], ["O", 0.4239, 0.2291, 0.2965], ["Mg", 0.186, 0.6819, 0.8124], ["Nd", 0.0699, 0.3446, 0.4785], ["O", 0.7802, 0.6295, 0.2903], ["O", 0.3177, 0.6363, 0.9163], ["N", 0.6094, 0.5865, 0.9756], ["O", 0.7906, 0.77, 0.9194], ["O", 0.7856, 0.1901, 0.7911], ["N", 0.5729, 0.866, 0.8886], ["O", 0.9945, 0.7251, 0.5055], ["Nd", 0.8942, 0.8954, 0.5418], ["Mg", 0.9975, 0.9206, 0.139], ["Nd", 0.0494, 0.1065, 0.2997], ["O", 0.1242, 0.29, 0.2796], ["Mg", 0.0126, 0.6182, 0.0703], ["Mg", 0.026, 0.4656, 0.7196], ["Mg", 0.6678, 0.7426, 0.2935], ["N", 0.3104, 0.9048, 0.9206], ["O", 0.0611, 0.4583, 0.0795], ["O", 0.3336, 0.5918, 0.2608], ["Nd", 0.82, 0.2139, 0.5988], ["O", 0.2272, 0.1294, 0.4082], ["O", 0.8866, 0.0313, 0.2049], ["Mg", 0.8453, 0.7256, 0.1754], ["Nd", 0.1355, 0.0693, 0.5818], ["Mg", 0.25, 0.9616, 0.7767], ["Nd", 0.9359, 0.0581, 0.8342], ["O", 0.3938, 0.41, 0.0157], ["N", 0.1266, 0.0759, 0.8038], ["O", 0.9555, 0.9239, 0.9854], ["Nd", 0.5201, 0.4514, 0.8418], ["N", 0.5295, 0.6991, 0.3739], ["O", 0.9039, 0.8705, 0.7441], ["O", 0.4561, 0.5888, 0.7012], ["O", 0.9394, 0.2088, 0.4315], ["O", 0.3342, 0.0531, 0.6612], ["O", 0.52, 0.9918, 0.3782], ["Mg", 0.389, 0.7492, 0.2913], ["Mg", 0.3397, 0.2218, 0.6657], ["Mg", 0.3315, 0.7875, 0.5409], ["Nd", 0.5829, 0.6164, 0.5526], ["N", 0.395, 0.7919, 0.1284], ["O", 0.2553, 0.4036, 0.4432], ["O", 0.7478, 0.0605, 0.9888], ["O", 0.7434, 0.6436, 0.6796], ["N", 0.7095, 0.838, 0.1533], ["O", 0.4883, 0.8258, 0.5959], ["Mg", 0.5549, 0.8461, 0.4444], ["Mg", 0.0361, 0.4155, 0.2329], ["O", 0.7059, 0.4319, 0.7814], ["Nd", 0.747, 0.4666, 0.1656], ["Mg", 0.1249, 0.6875, 0.5965], ["Nd", 0.4656, 0.9425, 0.0373], ["Nd", 0.317, 0.4773, 0.6137], ["Nd", 0.2057, 0.4573, 0.9479], ["Nd", 0.3394, 0.0273, 0.2932], ["Nd", 0.4385, 0.59, 0.085], ["O", 0.6694, 0.0103, 0.6703], ["O", 0.7036, 0.1851, 0.4423]]}, "structure_after_r2scan": {"lattice_angstrom": [[11.922, 0.082, -0.023], [0.082, 11.906, -0.178], [-0.023, -0.178, 11.894]], "sites_fractional": [["O", 0.245, 0.6564, 0.4918], ["Mg", 0.8163, 0.2552, 0.3347], ["O", 0.9399, 0.0727, 0.6309], ["N", 0.5598, 0.2584, 0.916], ["Mg", 0.9755, 0.3437, 0.9863], ["O", 0.4622, 0.4792, 0.4778], ["Mg", 0.1358, 0.2478, 0.7944], ["O", 0.698, 0.4582, 0.4969], ["O", 0.2187, 0.2664, 0.9382], ["Mg", 0.2793, 0.2721, 0.3435], ["O", 0.3473, 0.3554, 0.7704], ["Nd", 0.5063, 0.0485, 0.571], ["O", 0.7147, 0.2287, 0.1968], ["Nd", 0.7814, 0.5697, 0.8992], ["O", 0.9836, 0.1827, 0.0173], ["O", 0.305, 0.8589, 0.3953], ["O", 0.8147, 0.3838, 0.9958], ["Nd", 0.5213, 0.276, 0.1277], ["Mg", 0.8371, 0.1547, 0.0916], ["O", 0.8833, 0.3966, 0.2893], ["Nd", 0.1163, 0.7948, 0.3589], ["Mg", 0.3807, 0.258, 0.9298], ["Mg", 0.7707, 0.4801, 0.6439], ["Nd", 0.7113, 0.8251, 0.7448], ["Nd", 0.7098, 0.0052, 0.291], ["Nd", 0.4284, 0.7642, 0.8049], ["N", 0.0449, 0.9508, 0.4387], ["O", 0.171, 0.2644, 0.6304], ["Mg", 0.9552, 0.7918, 0.8838], ["Mg", 0.4747, 0.544, 0.3309], ["O", 0.4727, 0.2354, 0.5772], ["O", 0.1555, 0.5643, 0.7004], ["Nd", 0.1719, 0.0979, 0.0049], ["N", 0.0763, 0.6801, 0.9296], ["O", 0.7302, 0.8662, 0.422], ["Nd", 0.5586, 0.3149, 0.4317], ["O", 0.0665, 0.5217, 0.3582], ["Nd", 0.89, 0.5591, 0.433], ["O", 0.5561, 0.452, 0.2187], ["Mg", 0.7267, 0.3087, 0.8808], ["O", 0.0464, 0.3803, 0.8439], ["Mg", 0.7958, 0.9117, 0.0232], ["Mg", 0.2288, 0.542, 0.3703], ["N", 0.9252, 0.4244, 0.5929], ["O", 0.384, 0.1358, 0.0591], ["Nd", 0.6313, 0.0863, 0.8476], ["N", 0.1626, 0.9723, 0.1773], ["Nd", 0.2154, 0.8021, 0.0534], ["Mg", 0.6421, 0.7592, 0.0101], ["O", 0.2375, 0.7979, 0.6908], ["O", 0.8561, 0.5987, 0.0756], ["O", 0.0119, 0.7593, 0.1852], ["O", 0.4317, 0.2284, 0.2967], ["Mg", 0.192, 0.6849, 0.8141], ["Nd", 0.0711, 0.345, 0.4761], ["O", 0.7835, 0.629, 0.2913], ["O", 0.3223, 0.6326, 0.918], ["N", 0.6027, 0.5926, 0.974], ["O", 0.7882, 0.7697, 0.9183], ["O", 0.7883, 0.1888, 0.787], ["N", 0.5706, 0.872, 0.8883], ["O", 0.9921, 0.7218, 0.506], ["Nd", 0.8951, 0.8955, 0.5418], ["Mg", 0.9982, 0.9224, 0.1421], ["Nd", 0.0552, 0.1024, 0.304], ["O", 0.1262, 0.2826, 0.2776], ["Mg", 0.015, 0.6165, 0.0684], ["Mg", 0.0255, 0.471, 0.719], ["Mg", 0.6689, 0.7431, 0.2936], ["N", 0.3041, 0.902, 0.9203], ["O", 0.0685, 0.4586, 0.0798], ["O", 0.3337, 0.5936, 0.2588], ["Nd", 0.8255, 0.2177, 0.5969], ["O", 0.2308, 0.1262, 0.4108], ["O", 0.887, 0.0425, 0.2101], ["Mg", 0.8491, 0.7257, 0.1787], ["Nd", 0.1317, 0.0708, 0.5819], ["Mg", 0.2478, 0.9597, 0.7744], ["Nd", 0.9326, 0.0544, 0.8323], ["O", 0.3939, 0.4127, 0.0136], ["N", 0.1239, 0.0757, 0.8027], ["O", 0.9593, 0.9231, 0.9861], ["Nd", 0.513, 0.4504, 0.8426], ["N", 0.533, 0.6991, 0.3773], ["O", 0.9011, 0.8696, 0.7437], ["O", 0.4556, 0.5856, 0.7027], ["O", 0.945, 0.2067, 0.4346], ["O", 0.3316, 0.0528, 0.6609], ["O", 0.5214, 0.9873, 0.3846], ["Mg", 0.3917, 0.7511, 0.2954], ["Mg", 0.3342, 0.2233, 0.6623], ["Mg", 0.3339, 0.7882, 0.5438], ["Nd", 0.5775, 0.6114, 0.5529], ["N", 0.3979, 0.802, 0.134], ["O", 0.2557, 0.4003, 0.4445], ["O", 0.7565, 0.0603, 0.9821], ["O", 0.737, 0.6443, 0.6755], ["N", 0.7143, 0.8416, 0.1578], ["O", 0.4922, 0.8191, 0.6047], ["Mg", 0.5653, 0.8451, 0.4553], ["Mg", 0.0409, 0.4121, 0.2312], ["O", 0.698, 0.4306, 0.7783], ["Nd", 0.7506, 0.4663, 0.1688], ["Mg", 0.1254, 0.6875, 0.5973], ["Nd", 0.4545, 0.9505, 0.0305], ["Nd", 0.3173, 0.477, 0.6133], ["Nd", 0.2063, 0.4602, 0.9416], ["Nd", 0.3391, 0.019, 0.2933], ["Nd", 0.437, 0.5933, 0.0827], ["O", 0.6647, 0.0045, 0.6662], ["O", 0.7087, 0.182, 0.4411]]}, "run_times": ["r²SCAN and HSE06 on the channel's crystal in our DFT code (8 atoms): 64 s on 16 vCPUs (AMD EPYC).", "melt, quench and vibrations of the glass with PET-MAD, 6 runs (111 atoms): 1,107 to 4,014 s each on 4 vCPUs (AMD EPYC, Intel Xeon).", "r²SCAN relaxation of the glass in our DFT code, 6 runs (111 atoms): 157 to 807 s each on 16 vCPUs (AMD EPYC, Intel Xeon).", "levels of the glass in our DFT code, once with HSE06 and twice with dielectric-dependent PBE0, 6 runs (111 atoms): 294 to 798 s each on 16 vCPUs (AMD EPYC, Intel Xeon).", "melt and quench of the insulator on the channel with PET-MAD, 10 runs (265 atoms): 499 to 1,721 s each on 16 vCPUs (AMD EPYC, Intel Xeon).", "r²SCAN relaxation of the stack in our DFT code, 10 runs (265 atoms): 516 to 1,469 s each on 16 vCPUs (AMD EPYC, Intel Xeon)."]}